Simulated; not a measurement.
{"formula": "Tl2CuCo3F12", "space_group": "P1", "property": "Bader charges", "method": {"name": "r²SCAN+U (U = 2.3 eV on Co), with Bader's analysis of the density", "program": "our DFT code", "known_error": "In our tests on over 100 crystals, our DFT code's and VASP's mean charges of an element differed by 0.01 e in the median, and by about 0.3 e at most, in perchlorates, where our DFT code's match a calculation with all the electrons."}, "notes": ["Sites are numbered by element in the order of the structure's list, and are given only where an element's atoms differ by 0.05 e or more.", "A Bader charge is not an oxidation state: in a salt it's usually smaller, and in an alloy it also counts how the atoms share the space.", "Our own script averages the atoms' charges, and gives any maximum of the density on a bond between two like atoms of a non-metal or metalloid to those atoms.", "The values leave out spin–orbit coupling.", "The remaining notes are on the crystal's structure and ground state.", "r²SCAN+U can choose the wrong magnetic order, or give one to a crystal that really has none.", "With a U, an order of the d orbitals can distort a crystal far more than it really does."], "caution": "The crystal's structure or ground state is in some doubt; see the notes after the results.", "structure": {"cell": {"a": 7.175, "b": 7.193, "c": 7.346, "alpha": 91.12, "beta": 118.41, "gamma": 119.23}, "sites": [["Tl", "1a", 0, 0, 0], ["Tl", "1a", 0.4967, 0.7329, 0.2544], ["Cu", "1a", 0.341, 0.487, 0.6644], ["Co", "1a", 0.3446, 0.9933, 0.6651], ["Co", "1a", 0.843, 0.4829, 0.6604], ["Co", "1a", 0.846, 0.4887, 0.1664], ["F", "1a", 0.0808, 0.4175, 0.3095], ["F", "1a", 0.0943, 0.824, 0.7221], ["F", "1a", 0.114, 0.4264, 0.7498], ["F", "1a", 0.1145, 0.8078, 0.3582], ["F", "1a", 0.2132, 0.1764, 0.5849], ["F", "1a", 0.4737, 0.8039, 0.742], ["F", "1a", 0.5815, 0.1791, 0.9715], ["F", "1a", 0.5941, 0.57, 0.6008], ["F", "1a", 0.5966, 0.1564, 0.6103], ["F", "1a", 0.6399, 0.5921, 0.0176], ["F", "1a", 0.7062, 0.4248, 0.3427], ["F", "1a", 0.9851, 0.5815, 0.9834]], "relaxed_in": "r²SCAN+U (U = 2.3 eV on Co)", "starting_structure": "a calculated one from the Alexandria database"}, "values": {"mean_charges_e": {"Tl": 0.92, "Cu": 1.46, "Co": 1.85, "F": -0.74}, "charges_of_unlike_sites_e": {"Co1": 2.0, "Co2": 1.59, "Co3": 1.96, "F1": -0.72, "F2": -0.73, "F3": -0.74, "F4": -0.75, "F5": -0.71, "F6": -0.73, "F7": -0.73, "F8": -0.75, "F9": -0.72, "F10": -0.73, "F11": -0.75, "F12": -0.77}, "mean_basin_volumes_Å3": {"Tl": 34.4, "Cu": 8.7, "Co": 7.8, "F": 14.3}}, "ground_state": {"method": "r²SCAN+U", "program": "our DFT code", "energy_above_hull_meV_per_atom": 51, "magnetic_order": "antiferromagnetic", "kind_of_order_is_decided_in_this_method": false}, "notes_on_the_results": {"notes": ["The remaining notes are on the crystal's structure and ground state.", "The crystal's relaxation began in space group R-3m with 18 atoms in the primitive cell, and didn't keep that symmetry.", "The magnetic order is undecided, since the order that was lowest in rougher runs has no final run on this structure.", "The pattern of the opposed spins is in doubt, since the order that was lowest in rougher runs seems to lack a change of structure by which the ground state gained.", "The crystal has moments on Cu, which has no U, and in our tests on such compounds the gap in r²SCAN+U was typically a third of HSE06's."]}, "run_times": {"this_property": ["Our DFT code, r²SCAN+U single point with Bader charges (36 atoms, 90 k-points, spin-polarised): 12 min on 16 vCPUs (Intel Xeon)."]}}